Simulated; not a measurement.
{"formula": "Sr2ZnBi2", "space_group": "Cmc2_1", "property": "relaxed structure and formation energy", "method": {"name": "r²SCAN+rVV10", "program": "our DFT code"}, "notes": ["A learned potential took the relaxation's first steps, and DFT finished it. No distortion of lower symmetry was looked for, except any that an order of spins or orbitals brings, so the crystal may be unstable against one.", "The hull is built from a list of measured and predicted phases of these elements, in the same method. Most of those were relaxed by a learned potential and then loosely by DFT, which in a few left the potential's cell as it was.", "Without spin–orbit coupling, which lowers free atoms of Tl, Pb, Bi and Po, the cohesive energy is too high.", "A label such as Sr1 counts that element's sites, in the structure's order.", "The formation energy is relative to fcc Sr (ferromagnetic in r²SCAN+rVV10, unlike the real metal; the moments lower that metal by about 8 meV per Sr atom), hcp Zn and rhombohedral Bi.", "Without spin–orbit coupling, the gap in r²SCAN+rVV10 of a compound of Pb, Bi or Po can be far wider than the real one, as it is in PbTe and Bi₂Te₃.", "With spin–orbit coupling a gap in r²SCAN+rVV10 is usually too narrow, so it needn't be nearer the real one than the gap without."], "caution": "Some of these results are doubtful; see the notes after them.", "structure": {"cell": {"a": 4.759, "b": 17.788, "c": 7.866}, "sites": [["Sr", "4a", 0, 0.0222, 0], ["Sr", "4a", 0, 0.207, 0.3147], ["Zn", "4a", 0, 0.4122, 0.1533], ["Bi", "4a", 0, 0.1652, 0.7371], ["Bi", "4a", 0, 0.4312, 0.7837]], "relaxed_in": "r²SCAN+rVV10", "before_relaxation": {"source": "a calculated one from the Open Quantum Materials Database", "space_group": "Cmc2_1", "cell": {"a": 4.807, "b": 17.925, "c": 8.011}, "sites": [["Sr", "4a", 0, 0.0221, 0], ["Sr", "4a", 0, 0.2073, 0.3216], ["Zn", "4a", 0, 0.4127, 0.1531], ["Bi", "4a", 0, 0.1654, 0.7377], ["Bi", "4a", 0, 0.4303, 0.7836]]}}, "values": {"formation_energy_eV_per_atom": -0.841, "energy_above_hull_meV_per_atom": 20, "cohesive_energy_eV_per_atom": 2.97, "band_gap_eV": 0.29, "gap_is_direct": true, "least_direct_gap_eV": 0.29, "density_g_per_cm3": 6.57, "volume_Å3_per_atom": 33.3, "magnetic_order": "none", "formation_energy_with_spin_orbit_eV_per_atom": -0.823, "band_gap_with_spin_orbit_eV": 0.0, "states_at_fermi_level_with_spin_orbit_per_eV_per_atom": null, "dimensions_of_bonding": 3, "is_polar": true, "nearest_neighbours_Å": {"Zn–Bi": 2.83, "Sr–Bi": 3.28}, "neighbours": {"Sr1": "5 Bi (1 at 3.28, 2 at 3.34 and 2 at 3.37 Å), 4 Zn (2 at 3.31 and 2 at 3.80 Å) and 3 Sr (2 at 4.01 and 1 at 4.12 Å) [1 more Bi at 3.82 Å]", "Sr2": "5 Bi (2 at 3.35, 1 at 3.41 and 2 at 3.43 Å), 1 Zn at 3.86 Å and 1 Sr at 4.12 Å", "Zn": "4 Bi (2 at 2.83, 1 at 2.93 and 1 at 2.97 Å) and 5 Sr (2 at 3.31, 2 at 3.80 and 1 at 3.86 Å)", "Bi1": "2 Zn at 2.83 Å (115° apart) and 4 Sr (1 at 3.28, 2 at 3.35 and 1 at 3.41 Å) [1 more Sr at 3.82 Å]", "Bi2": "2 Zn at 2.93 and 2.97 Å (117° apart) and 6 Sr (2 at 3.34, 2 at 3.37 and 2 at 3.43 Å)"}, "lowest_mixture_of_other_formulas": [{"formula": "Sr11Bi10", "space_group": "I4/mmm", "share_of_atoms": 0.57, "formation_energy_eV_per_atom": -1.06, "structure_is_from": "the Materials Project"}, {"formula": "Sr4Zn51", "space_group": "R-3", "share_of_atoms": 0.216, "formation_energy_eV_per_atom": -0.218, "structure_is_from": "the Materials Project"}, {"formula": "Sr2Bi3", "space_group": "Pnna", "share_of_atoms": 0.214, "formation_energy_eV_per_atom": -0.855, "structure_is_from": "the Materials Project"}], "energy_above_that_mixture_meV_per_atom": -6}, "notes_on_the_results": {"notes": ["The values with spin–orbit coupling rest on a further run, with no atom moved. All the others leave it out. In our tests on six compounds, our DFT code and VASP differed by 0.01 eV per atom on average in the coupling's effect on the formation energy. Its states at the Fermi level have no value with spin–orbit coupling, since the mesh of k-points doesn't resolve so few.", "With a gap as narrow as this crystal's, r²SCAN+rVV10 can put the wrong valley lowest, as it does in Ge.", "The crystal lies 20 meV per atom above another structure of this formula, one built by analogy with a form of Ba₂ZnBi₂, in space group Ibam. That structure has a formation energy of −0.861 eV per atom and 33.0 Å³ per atom, and is listed with 10 atoms in its primitive cell. On its own mesh of k-points, that structure's gap is zero in r²SCAN+rVV10.", "No moments survive from a start with parallel spins.", "The band gap is direct, at Γ.", "With spin–orbit coupling any gap is at most 0.02 eV."], "on_the_method": {"known_error": "On compounds with a large volume per atom in our tests, it missed measured formation enthalpies by 0.06 eV per atom and volumes by 1.7% on average. Its competing phases and elements may have used any of our builds. Put on one zero, their energies agreed within 0.13 meV per atom in nine of ten, but about one magnetic run in fifty ended in another state."}}, "run_times": {"relaxation_and_ground_state": ["The learned potential PET-MAD, first guess at the structure, which DFT may not use (10 atoms): 12 s on 4 vCPUs (AMD EPYC).", "Our DFT code, r²SCAN+rVV10 single point, 6 runs (10 atoms): from 12 s (48 k-points) to 23 s (48 k-points, spin-polarised, light settings) on 4 vCPUs (AMD EPYC), summing to 1.9 min.", "Our DFT code, r²SCAN+rVV10 relaxation (10 atoms, 60 k-points, 5 steps): 11 s on 16 vCPUs (AMD EPYC).", "Our DFT code, r²SCAN+rVV10 single point with band energies (10 atoms, 80 k-points, bands at 102 k-points): 17 s on 16 vCPUs (AMD EPYC).", "Our DFT code, r²SCAN+rVV10 single point with band energies, 2 runs (10 atoms, 80 k-points): 17 s (bands at 14 k-points) and 18 s (bands at 7 k-points) on 4 vCPUs (AMD EPYC).", "Our DFT code, r²SCAN+rVV10+SOC single point with band energies, 2 runs (10 atoms, 48 k-points): 19 s (bands at 11 k-points) and 24 s (with a search for the band edges over many further k-points) on 16 vCPUs (AMD EPYC).", "Our DFT code, r²SCAN+rVV10+SOC single point with density of states (10 atoms, 72 k-points, 576-point k-mesh for the density of states): 2.8 min on 16 vCPUs (AMD EPYC).", "Together these used 75 vCPU-minutes."]}}